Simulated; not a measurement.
{"material": "amorphous SiO₂/largely crystalline HfO₂ with an oxide layer of 75% Pb and 25% Th", "family": "dipole layers between amorphous silica and largely crystalline hafnia", "design": {"dopant": "Pb", "codopant": "Th", "share": 25}, "added_cations_1e14_per_cm2": {"Pb": 5.44, "Th": 1.81}, "method": "Learned potentials made this structure. NEP89 quenched the two films, and PET-MAD relaxed them, and then, with every mass set to 25 u, melted the middle of the stack at 5000 K, held it at 3200 K for 4.5 ps, cooled it to 1400 K in 9 ps and then to 100 K, and relaxed it. r²SCAN at 500 eV (PAW, Γ point, dipole correction) then relaxed it for up to 12 steps, towards 0.12 eV/Å. Atoms tagged 0 stayed where the potentials put them, and those tagged 2 moved as one body. The undoped stacks' and crystalline oxides' values were calculated beforehand in the DFT code, with the same PAW files. A threshold shift is the vacuum step of a blank, which is the same stack with a layer of HfO₂, less this stack's.", "check_against_measurements": "This method missed its check: for six elements, differences between mean shifts were 0.32 V off, where 0.25 was allowed and predicting no change gives 0.44. That supports a large change's direction, and not its size. The other quantities are unchecked. No measured shift was compared for Pb. No measured shift was compared for Th.", "limits": "There is no silicon channel, gate metal or fixed charge, and the layer was put at the interface by hand. The potentials have no explicit long-range electrostatics. PET-MAD's energies favour large dipoles more than r²SCAN's do, so it probably exaggerates differences between layers. The slab's free faces can set its gap. The melt's height is fixed by an assumed volume for each oxide, which the added thickness mostly repeats.", "note": "This is one small glass. Its step scatters from glass to glass by 0.6 to 1.2 V, depending on the layer, so only the mean of many is a prediction. A state's shares are as the DFT code divides it among the atoms, and another division would give other shares.", "zero_of_the_shifts": "The blank only adds HfO₂ to HfO₂, which should shift nothing, yet its vacuum step lies 0.26 ± 0.05 V from that of the stack with no layer, for an unknown cause. So the zero of these shifts is unsure by about that much, and those from the blank were mostly more negative than the measured ones.", "threshold_shift_of_all_cells_V": {"mean": -0.705, "standard_error": 0.078, "cells": 128, "mean_from_the_stack_with_no_layer": -0.44}, "r2SCAN": {"vacuum_step_hafnia_less_silica_eV": -0.66, "slab_gap_eV": 2.936, "highest_filled_state_shares": {"Si": 0.0, "O": 0.71, "Hf": 0.05, "Th": 0.0, "Pb": 0.24}, "lowest_empty_state_shares": {"Si": 0.02, "O": 0.35, "Hf": 0.01, "Th": 0.0, "Pb": 0.62}, "threshold_shift_V": -0.713, "largest_force_left_eV_per_angstrom": 0.089, "dopants": {"Pb": {"effective_coordination_number": 3.39, "oxygen_bond_angstrom": 2.364, "share_of_its_oxygens_on_Si": 0.35, "share_of_its_oxygens_on_Hf": 0.7}, "Th": {"effective_coordination_number": 4.75, "oxygen_bond_angstrom": 2.272, "share_of_its_oxygens_on_Si": 0.6, "share_of_its_oxygens_on_Hf": 0.4}}, "Si_O_Si_bridges": 41, "oxygens_on_one_Si": 14, "O_O_bonds": 0}, "structure_from_the_learned_potentials": {"cell_angstrom": [10.5, 10.5, 30.0], "elements": "Si Si Si O Si O Si O O O O Si Si Si Si O O Si O Si Si O O Si O Si O O Si O O Si O Si O Si Si O Si Si Si O O O O O O O O Si O O O O Si O O O O O O O O O O O O O O O O O O Hf Hf O O O O O O O O O Hf O O O O O O O O Hf O O O Hf O Hf O O Hf O Hf Hf Hf O O O Hf O O Hf Hf O O Hf O O Hf Hf O O O Hf Hf O O Hf Hf O Hf O O O O Hf Hf O O Hf O O Th Pb Pb O O O Pb Pb O O Pb O Th O O O Pb O", "tags": "101111000111011101011101101001101000010001110000010101001001000001010111211112112111222122212111221211221122222222112222112121111211212112121221111111111111111111", "positions_angstrom": [[2.172, 4.713, 10.996], [4.583, 10.281, 6.338], [5.358, 8.323, 10.707], [9.658, 2.439, 12.006], [2.527, 9.601, 10.196], [8.478, 4.051, 10.291], [7.96, 3.932, 8.724], [3.571, 0.845, 5.581], [2.392, 4.998, 7.843], [9.711, 1.172, 14.312], [5.9, 6.946, 9.903], [6.268, 3.394, 16.323], [2.43, 1.911, 6.097], [0.126, 0.105, 15.211], [4.691, 2.963, 10.768], [2.881, 0.664, 9.981], [4.439, 0.126, 7.941], [8.837, 1.371, 12.939], [9.932, 1.533, 7.597], [9.778, 3.891, 11.284], [8.308, 9.79, 10.848], [4.969, 7.764, 12.173], [4.771, 2.489, 9.119], [0.558, 5.365, 13.423], [6.731, 9.289, 10.71], [3.667, 1.329, 8.743], [2.869, 5.888, 10.074], [2.744, 3.464, 5.669], [8.448, 7.494, 6.895], [7.846, 3.545, 15.92], [0.604, 1.194, 16.357], [3.612, 7.319, 6.626], [3.156, 3.456, 11.043], [7.721, 10.218, 6.157], [0.664, 5.128, 5.977], [2.115, 6.365, 8.674], [6.062, 6.389, 8.364], [5.664, 4.221, 10.94], [2.249, 4.91, 6.218], [8.604, 1.15, 8.45], [9.87, 1.815, 5.993], [1.325, 9.853, 14.479], [1.166, 9.231, 9.32], [9.371, 8.579, 10.546], [9.361, 3.34, 5.656], [0.924, 1.578, 5.528], [7.606, 2.42, 8.266], [9.434, 7.773, 8.173], [8.337, 8.736, 5.855], [10.433, 8.136, 9.378], [4.711, 6.505, 7.504], [4.969, 1.82, 11.881], [7.852, 10.403, 7.77], [8.631, 10.364, 12.325], [9.651, 4.77, 6.399], [9.295, 4.494, 7.972], [0.696, 6.705, 9.421], [6.132, 10.405, 5.812], [3.072, 6.178, 5.569], [5.778, 4.785, 17.064], [4.128, 8.732, 6.039], [7.008, 7.414, 7.589], [8.808, 6.131, 6.065], [6.715, 4.896, 8.354], [2.352, 7.602, 7.635], [2.099, 9.271, 11.694], [8.712, 0.802, 5.414], [1.928, 5.377, 12.488], [2.51, 1.845, 7.725], [8.738, 0.606, 9.954], [4.0, 8.838, 9.943], [9.757, 5.107, 12.399], [8.664, 1.741, 24.513], [5.639, 5.186, 19.096], [9.102, 10.497, 20.383], [6.963, 6.651, 19.559], [5.163, 10.5, 19.294], [8.634, 3.492, 22.559], [1.871, 5.28, 20.669], [4.163, 10.24, 14.083], [0.98, 8.727, 24.586], [6.268, 8.88, 17.286], [9.921, 10.366, 18.678], [4.384, 3.474, 18.964], [4.789, 5.229, 23.043], [8.668, 8.733, 24.522], [8.632, 10.48, 22.567], [3.472, 10.28, 17.15], [5.909, 3.483, 22.746], [3.419, 1.734, 24.525], [8.637, 6.991, 22.557], [4.63, 8.551, 20.903], [0.664, 6.986, 22.757], [8.746, 3.293, 20.369], [5.332, 2.963, 15.032], [9.596, 5.248, 20.762], [3.42, 8.724, 24.513], [7.378, 6.982, 24.139], [0.212, 5.386, 16.882], [10.044, 5.237, 23.044], [7.686, 1.44, 19.916], [2.017, 6.661, 18.559], [7.373, 3.487, 24.139], [3.385, 6.963, 22.565], [8.739, 7.222, 20.382], [5.898, 8.508, 19.232], [10.044, 8.732, 23.056], [3.379, 10.486, 22.568], [3.38, 3.474, 22.559], [3.418, 5.22, 24.519], [10.045, 1.735, 23.051], [0.978, 1.735, 24.581], [0.975, 5.235, 24.577], [7.376, 10.484, 24.147], [4.791, 9.531, 15.978], [6.842, 3.802, 19.917], [0.657, 3.485, 22.76], [2.129, 10.481, 24.156], [6.229, 8.73, 24.57], [0.658, 10.482, 22.773], [5.834, 1.958, 19.395], [5.552, 1.396, 13.786], [6.223, 5.234, 24.568], [2.255, 8.888, 20.069], [8.665, 5.241, 24.51], [3.088, 6.953, 20.342], [2.916, 3.464, 20.314], [4.545, 1.832, 20.996], [9.535, 3.694, 18.602], [2.128, 6.977, 24.15], [3.462, 10.456, 20.454], [4.513, 6.946, 18.723], [4.788, 1.734, 23.049], [9.969, 8.723, 21.006], [6.226, 1.74, 24.572], [6.341, 0.181, 15.239], [7.624, 9.04, 20.048], [4.796, 8.728, 23.046], [0.486, 5.321, 18.997], [5.904, 10.484, 22.762], [9.987, 1.79, 20.97], [2.128, 3.481, 24.148], [5.91, 6.979, 22.748], [4.462, 5.291, 20.812], [2.742, 8.446, 13.545], [7.89, 0.126, 16.943], [1.036, 8.974, 18.088], [0.476, 4.15, 14.474], [0.594, 6.832, 14.141], [2.443, 1.445, 19.629], [9.471, 7.043, 15.819], [6.48, 5.744, 12.094], [9.82, 7.089, 18.759], [6.134, 2.166, 17.414], [2.772, 1.886, 17.245], [0.718, 4.078, 10.545], [10.018, 3.328, 16.321], [9.63, 9.454, 15.824], [1.732, 3.751, 18.647], [7.389, 1.946, 13.27], [3.221, 5.954, 16.766], [3.812, 7.811, 15.472]]}, "structure_after_r2SCAN": {"cell_angstrom": [10.5, 10.5, 30.0], "elements": "Si Si Si O Si O Si O O O O Si Si Si Si O O Si O Si Si O O Si O Si O O Si O O Si O Si O Si Si O Si Si Si O O O O O O O O Si O O O O Si O O O O O O O O O O O O O O O O O O Hf Hf O O O O O O O O O Hf O O O O O O O O Hf O O O Hf O Hf O O Hf O Hf Hf Hf O O O Hf O O Hf Hf O O Hf O O Hf Hf O O O Hf Hf O O Hf Hf O Hf O O O O Hf Hf O O Hf O O Th Pb Pb O O O Pb Pb O O Pb O Th O O O Pb O", "tags": "101111000111011101011101101001101000010001110000010101001001000001010111211112112111222122212111221211221122222222112222112121111211212112121221111111111111111111", "positions_angstrom": [[2.223, 4.714, 10.962], [4.583, 10.281, 6.338], [5.377, 8.334, 10.698], [9.754, 2.441, 11.952], [2.529, 9.589, 10.171], [8.511, 4.057, 10.284], [7.96, 3.932, 8.724], [3.571, 0.845, 5.581], [2.392, 4.998, 7.843], [9.798, 1.194, 14.273], [5.914, 6.954, 9.895], [6.506, 3.474, 16.207], [2.43, 1.911, 6.097], [0.287, 0.159, 15.13], [4.732, 2.96, 10.759], [2.883, 0.656, 9.975], [4.439, 0.126, 7.941], [8.931, 1.388, 12.898], [9.932, 1.533, 7.597], [9.838, 3.904, 11.252], [8.337, 9.796, 10.851], [4.984, 7.774, 12.159], [4.771, 2.489, 9.119], [0.633, 5.409, 13.366], [6.76, 9.29, 10.725], [3.667, 1.329, 8.743], [2.913, 5.895, 10.04], [2.744, 3.464, 5.669], [8.448, 7.494, 6.895], [8.079, 3.608, 15.796], [0.822, 1.264, 16.234], [3.612, 7.319, 6.626], [3.202, 3.459, 11.048], [7.721, 10.218, 6.157], [0.664, 5.128, 5.977], [2.115, 6.365, 8.674], [6.062, 6.389, 8.364], [5.704, 4.222, 10.918], [2.249, 4.91, 6.218], [8.604, 1.15, 8.45], [9.87, 1.815, 5.993], [1.47, 9.923, 14.369], [1.174, 9.246, 9.263], [9.391, 8.582, 10.539], [9.361, 3.34, 5.656], [0.924, 1.578, 5.528], [7.606, 2.42, 8.266], [9.434, 7.773, 8.173], [8.337, 8.736, 5.855], [10.447, 8.149, 9.366], [4.711, 6.505, 7.504], [5.029, 1.802, 11.842], [7.852, 10.403, 7.77], [8.707, 10.366, 12.318], [9.651, 4.77, 6.399], [9.295, 4.494, 7.972], [0.71, 6.719, 9.434], [6.132, 10.405, 5.812], [3.072, 6.178, 5.569], [6.049, 4.876, 16.937], [4.128, 8.732, 6.039], [7.008, 7.414, 7.589], [8.808, 6.131, 6.065], [6.715, 4.896, 8.354], [2.352, 7.602, 7.635], [2.076, 9.221, 11.641], [8.712, 0.802, 5.414], [1.991, 5.416, 12.426], [2.51, 1.845, 7.725], [8.747, 0.608, 9.948], [4.022, 8.844, 9.927], [9.822, 5.134, 12.354], [8.927, 1.859, 24.394], [5.904, 5.299, 18.958], [9.391, 10.612, 20.247], [7.232, 6.751, 19.46], [5.462, 10.602, 19.178], [8.897, 3.61, 22.44], [2.142, 5.382, 20.575], [4.298, 10.228, 14.034], [1.243, 8.845, 24.468], [6.483, 8.902, 17.162], [10.27, 10.475, 18.58], [4.649, 3.587, 18.822], [5.052, 5.347, 22.924], [8.931, 8.852, 24.404], [8.894, 10.598, 22.448], [3.683, 10.313, 17.083], [6.172, 3.601, 22.628], [3.682, 1.852, 24.406], [8.9, 7.109, 22.439], [4.908, 8.668, 20.791], [0.927, 7.104, 22.639], [8.986, 3.404, 20.27], [5.528, 3.027, 14.951], [9.874, 5.357, 20.665], [3.683, 8.842, 24.394], [7.641, 7.1, 24.02], [0.597, 5.433, 16.782], [10.307, 5.356, 22.926], [7.967, 1.556, 19.776], [2.29, 6.739, 18.464], [7.636, 3.605, 24.02], [3.648, 7.081, 22.446], [9.012, 7.335, 20.257], [6.172, 8.592, 19.126], [10.307, 8.85, 22.937], [3.642, 10.604, 22.45], [3.643, 3.592, 22.44], [3.681, 5.338, 24.4], [10.308, 1.853, 22.932], [1.241, 1.853, 24.463], [1.238, 5.353, 24.458], [7.639, 10.602, 24.028], [4.956, 9.517, 15.894], [7.09, 3.907, 19.814], [0.92, 3.603, 22.642], [2.392, 10.599, 24.038], [6.492, 8.848, 24.452], [0.921, 10.6, 22.654], [6.111, 2.07, 19.274], [5.667, 1.421, 13.743], [6.486, 5.352, 24.45], [2.539, 8.989, 19.938], [8.928, 5.36, 24.391], [3.368, 7.055, 20.234], [3.222, 3.579, 20.214], [4.807, 1.953, 20.872], [9.78, 3.828, 18.504], [2.391, 7.095, 24.031], [3.756, 10.551, 20.33], [4.779, 7.041, 18.632], [5.051, 1.852, 22.93], [10.237, 8.83, 20.887], [6.489, 1.858, 24.453], [6.503, 0.195, 15.138], [7.925, 9.148, 19.871], [5.059, 8.846, 22.928], [0.761, 5.395, 18.925], [6.167, 10.602, 22.644], [10.248, 1.914, 20.856], [2.391, 3.599, 24.029], [6.173, 7.097, 22.63], [4.726, 5.377, 20.693], [2.848, 8.462, 13.491], [8.048, 0.163, 16.817], [1.343, 9.066, 17.942], [0.604, 4.166, 14.379], [0.692, 6.865, 14.087], [2.747, 1.525, 19.476], [9.688, 7.089, 15.891], [6.548, 5.741, 12.055], [10.078, 7.154, 18.622], [6.388, 2.249, 17.298], [3.01, 1.958, 17.165], [0.768, 4.099, 10.493], [10.244, 3.381, 16.266], [9.823, 9.493, 15.765], [1.992, 3.815, 18.569], [7.48, 1.976, 13.182], [3.323, 5.908, 16.652], [3.934, 7.82, 15.426]]}, "run_times": ["melt and quench of 2 cells with the learned potential PET-MAD, 64 runs (162 atoms): 2,107 to 6,017 s each on 4 vCPUs (AMD EPYC, Intel Xeon).", "r²SCAN relaxation, 128 runs (162 atoms): 150 to 1,161 s each on 16 vCPUs (AMD EPYC, Intel Xeon).", "HSE06 single point, 4 runs (162 atoms): 513 to 1,019 s each on 16 vCPUs (AMD EPYC, Intel Xeon)."]}